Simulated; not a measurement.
{"formula": "Y2NiIrGa4", "space_group": "Amm2", "property": "Bader charges", "method": {"name": "r²SCAN, with Bader's analysis of the density", "program": "our DFT code", "known_error": "In our tests on over 100 crystals, our DFT code's and VASP's mean charges of an element differed by 0.01 e in the median, and by about 0.3 e at most, in perchlorates, where our DFT code's match a calculation with all the electrons."}, "notes": ["Sites are numbered by element in the order of the structure's list, and are given only where an element's atoms differ by 0.05 e or more.", "A Bader charge is not an oxidation state: in a salt it's usually smaller, and in an alloy it also counts how the atoms share the space.", "Our own script averages the atoms' charges, and gives any maximum of the density on a bond between two like atoms of a non-metal or metalloid to those atoms.", "Electrons between the atoms, as in an electride, count as an atom's unless the density has a maximum there.", "The values leave out spin–orbit coupling."], "values": {"mean_charges_e": {"Y": 1.68, "Ni": -0.86, "Ir": -1.73, "Ga": -0.19}, "charges_of_unlike_sites_e": {"Y1": 1.64, "Y2": 1.72, "Ga1": -0.28, "Ga2": -0.1}, "mean_basin_volumes_Å3": {"Y": 15.3, "Ni": 16.5, "Ir": 24.2, "Ga": 17.7}}, "structure": {"cell": {"a": 6.728, "b": 4.15, "c": 10.185}, "sites": [["Y", "2a", 0, 0, 0], ["Y", "2b", 0.5, 0, 0.1467], ["Ni", "2a", 0, 0, 0.2823], ["Ir", "2b", 0.5, 0, 0.862], ["Ga", "4c", 0.1877, 0, 0.7152], ["Ga", "4c", 0.2961, 0, 0.4273]], "relaxed_in": "r²SCAN", "starting_structure": "a calculated one from the Open Quantum Materials Database"}, "ground_state": {"method": "r²SCAN", "program": "our DFT code", "energy_above_hull_meV_per_atom": 15, "magnetic_order": "none"}, "run_times": {"this_property": ["Our DFT code, r²SCAN single point with Bader charges (8 atoms, 600 k-points): 58 s on 4 vCPUs (AMD EPYC)."]}}